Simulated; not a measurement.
{"formula": "CePO4", "space_group": "P6_222", "property": "magnetic ordering temperature, exchange couplings and magnons", "method": {"name": "r²SCAN+U (U = 1 eV on Ce) fit to collinear orders' energies, with a classical Monte Carlo", "program": "The DFT code and UppASD 6.0.2", "known_error": "Our tests had too few crystals with such spins to give its error."}, "notes": ["These values belong to the calculated collinear order, which may well not be the real one, and another order would have others.", "The couplings are from the energies of collinear orders, with the relaxed crystal held. 14 runs were made, in cells of up to 36 atoms. The k-meshes have 18 to 64 points.", "The Curie–Weiss temperature is much rougher than an ordering temperature, and can have the wrong sign where couplings compete.", "With the same couplings, quantum spins S would have mean-field and Curie–Weiss temperatures (S + 1)/S times as large as these classical ones.", "With a U the couplings and magnons may still be too strong. Classical spins order too low, which can hide that in the temperature.", "The remaining notes are on the crystal's structure and ground state.", "A real form can lie above another if it is made at high pressure or temperature. DFT can also misrank two forms, as r²SCAN puts rutile above anatase, and hcp Co above bcc.", "In our tests on UO₂, CeO₂ and CeF₃, the gap in r²SCAN+U was about 1 to 3 eV too narrow (against the measured gaps in Chen and Kaltsoyannis, J. Phys. Chem. C 126, 11426, 2022; Lukens et al., Chemical Science, 2023; and Itoh et al., Journal of Luminescence, 2009).", "r²SCAN+U can choose the wrong magnetic order, or give one to a crystal that really has none."], "caution": "Some of these results are doubtful; see the notes after them.", "structure": {"cell": {"a": 7.167, "c": 6.445}, "sites": [["Ce", "3c", 0.5, 0, 0], ["P", "3d", 0.5, 0, 0.5], ["O", "12k", 0.1369, 0.4469, 0.3128]], "relaxed_in": "r²SCAN+U (U = 1 eV on Ce)", "starting_structure": "a calculated one from the Materials Project"}, "values": {"curie_temperature_K": null}, "ground_state": {"method": "r²SCAN+U", "program": "dft", "energy_above_hull_meV_per_atom": 30, "magnetic_order": "ferrimagnetic", "kind_of_order_is_decided_in_this_method": false}, "notes_on_the_results": {"notes": ["Because of the f moments of Ce, none of the figures below is given as a value.", "They are fitted to E = −Σ J e·e over pairs of unit vectors, so a positive J favours parallel spins. There are 7 couplings, out to 7.5 Å, which take in those of longer bonds. Of the couplings, 1 is too small to tell from none, and taken as none. The fit misses the energies by 0.00 meV per spin, where those energies span 0.19 meV per spin. The spins are Ce 1.0 μB, by the orders' net moments. Spin–orbit coupling is left out, and the functional describes the f moments of Ce badly, so what follows may be far from the truth. One of the orders lies 0.07 meV per spin below the calculated order.", "The chief couplings in meV, each with the first atom's number of such neighbours and how their spins lie: Ce–Ce −0.05 (4 at 4.18 Å, 67% opposed), 0.00 (4 at 5.59 Å, 67% opposed), 0.00 (2 at 6.44 Å, parallel), 0.00 (4 at 6.57 Å, 67% opposed), −0.01 (4 at 7.17 Å, parallel), 0.00 (4 at 7.55 Å, 67% opposed).", "All of one atom's couplings add up to: Ce +0.03 meV. In such a sum each counts as positive where it favours this order. In the model, parallel spins lie 0.12 meV per spin above this order, with the structure held.", "Cooled in UppASD, the model ends in another collinear order, 0.07 meV per spin below this order. That gain is 81.9% of the cooled state's energy. In that state the Ce–Ce pairs at 4.18 Å that are parallel in this order have a mean cosine of −1.00, and the Ce–Ce pairs at 6.44 Å that are parallel in this order have a mean cosine of −1.00.", "In a classical Monte Carlo (UppASD) the cooled state orders at 0.39 K, against 0.66 K in mean field. That state isn't the collinear order that was calculated. The Curie–Weiss temperature is −0.84 K for these classical spins. In a ferrimagnet the Curie–Weiss temperature describes only the susceptibility far above the transition, and says little about the transition itself.", "The remaining notes are on the crystal's structure and ground state.", "The crystal lies 30 meV per atom above another structure of this formula, a measured one (COD 9001648) in space group P2_1/c.", "The magnetic order is undecided, since the lowest states are too close to rank with confidence.", "The gap depends on the order: in r²SCAN+U and on the same k-points, another state, with opposed spins and no net moment, has a gap that is 0.08 eV wider."]}, "run_times": {"this_property": ["r²SCAN+U single point, 2 runs (18 atoms, 4×4×4 k-mesh, spin-polarised): 77 s to 1.9 min each on 4 vCPUs (AMD EPYC).", "r²SCAN+U single point, 12 runs (36 atoms, spin-polarised): from 37 s (32 k-points) to 83 s (24 k-points) on 16 vCPUs (AMD EPYC), summing to 12 min.", "UppASD, classical Heisenberg Monte Carlo temperature scan with the model's ground state (3 spins and 33 couplings per cell, supercells of some thousands of spins): 27 s on 16 vCPUs (AMD EPYC).", "Together these used 3.6 vCPU-hours."]}}